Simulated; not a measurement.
{"formula": "Sr2Zn15In2", "space_group": "R-3m", "property": "electric field gradients and quadrupole couplings", "method": {"name": "r²SCAN", "program": "dft", "known_error": "In our tests on 74 crystals, 83 quadrupole couplings of various elements lay typically 10% from the measured ones, and within 25% four times in five, though small ones can be far off."}, "notes": ["The gradients are for atoms at rest. Vzz is the tensor's principal value of largest size. A coupling is the size of eQVzz/h, for the isotope's tabulated quadrupole moment Q (Stone, IAEA, INDC(NDS)-0833, 2021). A site's number counts its element's sites in the structure's order.", "Spin–orbit coupling is left out, which can move the gradients at and beside In. In our tests it moved some heavy elements' by next to nothing, and Bi's in Bi₂Se₃ by over half."], "caution": "Some of these results are doubtful; see the notes after them.", "structure": {"cell": {"a": 9.267, "c": 13.363}, "sites": [["Sr", "6c", 0, 0, 0.3429], ["Zn", "9d", 0.5, 0, 0.5], ["Zn", "18f", 0.3003, 0, 0], ["Zn", "18h", 0.1613, 0.8387, 0.4902], ["In", "6c", 0, 0, 0.1046]], "relaxed_in": "r²SCAN", "starting_structure": "a guess, made by putting other elements into a known structure and scaling its cell"}, "values": {"sites": {"Sr": {"Vzz_1e21_V_per_m2": 0.25, "asymmetry": 0.0, "isotope": "87Sr", "quadrupole_coupling_size_MHz": 1.86, "highest_NQR_line_MHz": 0.311}, "Zn1": {"Vzz_1e21_V_per_m2": -1.91, "asymmetry": 0.33, "isotope": "67Zn", "quadrupole_coupling_size_MHz": 5.65, "highest_NQR_line_MHz": 1.66}, "Zn2": {"Vzz_1e21_V_per_m2": 3.4, "asymmetry": 0.59, "isotope": "67Zn", "quadrupole_coupling_size_MHz": 10.0, "highest_NQR_line_MHz": 2.84}, "Zn3": {"Vzz_1e21_V_per_m2": -1.03, "asymmetry": 0.91, "isotope": "67Zn", "quadrupole_coupling_size_MHz": 3.05, "highest_NQR_line_MHz": 0.818}, "In": {"Vzz_1e21_V_per_m2": -7.3, "asymmetry": 0.0, "Vzz_axis": "along c (towards a neighbouring In)", "isotope": "115In", "quadrupole_coupling_size_MHz": 136, "highest_NQR_line_MHz": 22.7}}}, "ground_state": {"method": "r²SCAN", "program": "dft", "energy_above_hull_meV_per_atom": 86, "magnetic_order": "none"}, "notes_on_the_results": {"notes": ["By Löwdin's projections, In's p orbital along the axis of Vzz holds 1.01 electrons, and the two across it 1.12 each on average. These counts move charge from anions to cations, so they compare only between sites with like neighbours, and to about 0.03 electron. In our tests an imbalance of under 0.2 electron followed the gradient poorly.", "At Sr, Zn1, Zn2 and Zn3, a coarser mesh of k-points may change the gradient by up to a quarter, or by 0.04 × 10²¹ V/m² where it is small.", "Where the asymmetry is near 1, Vzz's sign and axis say little."]}, "run_times": {"this_property": ["r²SCAN single point with electric field gradients, 2 runs (19 atoms): 26 s (7×7×7 k-mesh) and 36 s (9×9×9 k-mesh) on 16 vCPUs (Intel Xeon).", "r²SCAN single point (19 atoms, 7×7×7 k-mesh): 37 s on 16 vCPUs (Intel Xeon).", "Together these used 26 vCPU-minutes."]}}